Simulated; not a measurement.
{"formula": "BaCO3", "space_group": "Pmmn", "property": "large polarons", "method": {"name": "r²SCAN, by Fröhlich's model and Feynman's solution of it, from the band masses, the Born charges and the vibrations at Γ", "program": "dft", "known_error": "In our tests on six simple semiconductors and halides, the electrons' coupling lay within 20% of the value that follows from measurements in five (listed by Devreese, arXiv:cond-mat/0004497) and was half of it in CuCl (whose measured phonon we took from memory), and holes, edges of d or f bands and compounds of Pb, Bi or Po weren't tested."}, "notes": ["Masses are in electron masses, at the polar phonons' energy from each band edge, and α is the Fröhlich coupling. The model leaves out short-range forces, which can trap a carrier whatever its α.", "Here k is in the reciprocal vectors of the cell that is given.", "The remaining notes are on the crystal's structure and ground state.", "The gap in r²SCAN is typically 20 to 30% too narrow, by our tests."], "caution": "Some of these results are doubtful; see the notes after them.", "values": {"electron_frohlich_coupling": null, "electron_polaron_binding_meV": null, "electron_polaron_mass_m_e": null, "hole_frohlich_coupling": 8.12, "hole_polaron_binding_meV": null, "hole_polaron_mass_m_e": null, "mean_longitudinal_polar_phonon_meV": 40}, "structure": {"origin_choice": 2, "cell": {"a": 5.188, "b": 5.539, "c": 4.627}, "sites": [["Ba", "2a", 0.25, 0.25, 0.1226], ["C", "2b", 0.25, 0.75, 0.4952], ["O", "2b", 0.25, 0.75, 0.216], ["O", "4e", 0.25, 0.5486, 0.6342]], "relaxed_in": "r²SCAN", "starting_structure": "a calculated one from the Materials Cloud three-dimensional crystals database, as copied in the data set Massive Atomic Diversity"}, "ground_state": {"method": "r²SCAN", "program": "dft", "energy_above_hull_meV_per_atom": 47, "magnetic_order": "none"}, "notes_on_the_results": {"notes": ["ε∞ is 3.06 and ε₀ is 12.4, and 1/ε∞ − 1/ε₀, as a mean over directions, is 0.245. The longitudinal polar modes that screen most lie between 26 and 184 meV. One mean stands for them only roughly.", "Electrons, at a point near k = (0.22, 0.36, 0): the conductivity mass is 1.7, and α uses ⟨√m⟩² = 1.8. Summed over the polar modes, α is 6.43, and with a mean phonon of 40 meV the length √(ħ/2mω) is 7.3 Å. The polaron is bound by 290 meV, and its mass is 17. The polaron's binding and mass are unsure, since so strongly coupled a carrier may well trap itself and hop, which a large polaron's model doesn't describe. None of these numbers for the electrons counts as a value, since in r²SCAN another valley at a point near k = (0.38, 0, 0.33), or a flat stretch of the band, lies within 0.05 eV of their edge, and the model leaves that out.", "Holes, at the zone-boundary point k = (0, 0, 0.5): the conductivity mass is 2.2, and α uses ⟨√m⟩² = 2.7. Summed over the polar modes, α is 8.12, and with a mean phonon of 39 meV the length √(ħ/2mω) is 6.1 Å. The polaron is bound by 383 meV, and its mass is 190. With the band's anisotropy, the coupling is taken to add to the polaron's mass as α = 9.51 would in a round band. By direction and band, the masses run from about 1.3 to 11 or more, so one mass stands for them only roughly. The polaron's binding and mass count as no value, since so strongly coupled a carrier may well trap itself and hop, which a large polaron's model doesn't describe.", "The remaining notes are on the crystal's structure and ground state.", "The crystal lies 47 meV per atom above another structure of this formula, a measured one (COD 9013804) in space group Pnma."]}, "run_times": {"this_property": ["r²SCAN DFPT Γ-point phonons, permittivity and Born charges with their ground state (10 atoms, 72 k-points, further k-points of its own for the field's response): 20 s on 16 vCPUs (AMD EPYC).", "r²SCAN single point with band energies (10 atoms, 72 k-points, bands at 197 k-points): 3 s on 16 vCPUs (AMD EPYC).", "r²SCAN single point with band energies, 5 runs (10 atoms, 72 k-points): from 9 s (bands at 1 k-point) to 14 s (bands at 56 k-points) on 4 vCPUs (Intel Xeon), summing to 52 s.", "Together these used 9.6 vCPU-minutes."]}}